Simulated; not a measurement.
{"formula": "Tm2Ti2O7", "space_group": "Fd-3m", "property": "point defect", "of": {"defect": "Zr on Tm's site"}, "method": {"name": "HSE06 supercell at one k-point, with the atoms held where r²SCAN left them after a search in PBEsol, and corrected for its size", "program": "VASP 6.6.1, with our DFT code for the band gap and the permittivities, and pydefect 0.10.1 for the correction"}, "notes": ["VASP then ran HSE06 on four of the defect's structures and on the perfect cell, with the atoms held. Those are the states that were stable in r²SCAN or might become so, with any other spin that lay lowest in PBEsol but that neither of the two could hold, and the hybrid hasn't tested any other charge. The valence-band top is the perfect cell's highest level, moved by r²SCAN's step from its k-point to the true top, and the gap of 4.4 eV is HSE06's by our DFT code. The 4f electrons of Tm are held in the core, so any band edge, level or trapping that they would bring is left out.", "Where Zr has a partly filled d or f shell, its levels are less sure, since its structures and spins come from semilocal functionals, and a hybrid too can misplace such a shell.", "Only the nearest neighbours are listed, so longer bonds may be left out.", "The remaining notes are on the crystal's structure and ground state.", "A real form can lie above another if it is made at high pressure or temperature. DFT can also misrank two forms, as r²SCAN puts rutile above anatase, and hcp Co above bcc.", "Tm is calculated as trivalent, with its 4f electrons held in the core, so their moment and levels are left out. Its PAW file is pslibrary's, regenerated with an added f projector that was set by agreement with VASP.", "Tm's empty 4f level may really lie below the conduction band, and narrow the gap.", "The gap in r²SCAN is usually too narrow, unless a real 4f level lies inside it."], "caution": "Some of these results are doubtful; see the notes after them.", "structure": {"origin_choice": 2, "cell": {"a": 9.996}, "sites": [["Tm", "16c", 0, 0, 0], ["Ti", "16d", 0.5, 0.5, 0.5], ["O", "8a", 0.125, 0.125, 0.125], ["O", "48f", 0.4176, 0.125, 0.125]], "relaxed_in": "r²SCAN", "starting_structure": "a calculated one from the Materials Project"}, "values": {"host_band_gap_eV": 4.41, "stable_charges": [1, 0, -1], "transition_levels": [{"charges": "+1/0", "above_valence_band_eV": 3.72, "below_conduction_band_eV": 0.69}, {"charges": "0/-1", "above_valence_band_eV": 3.81, "below_conduction_band_eV": 0.6}]}, "ground_state": {"method": "r²SCAN", "program": "our DFT code", "energy_above_hull_meV_per_atom": 16, "magnetic_order_without_4f_moments": "none"}, "notes_on_the_results": {"notes": ["Charges from +1 to −1 were calculated, in a supercell of 88 atoms whose images lie 10.0 Å apart. There, at one mean-value k-point, away from Γ, VASP relaxed twelve defect structures with PBEsol, and then, with r²SCAN, the best at each charge that the defect held. A relaxation stops, often at its first step in the second functional, once it is predicted to gain under 4 meV more in the first or 8 meV in the second, and that gain is counted. One that runs out of steps may have up to 50 meV left. The size correction (after Kumagai and Oba) uses a static permittivity of over 200.", "As the Fermi level rises through the gap, the defect's charge goes from +1 to 0, then −1. (+1/0) lies 3.72 eV above the valence-band top and 0.69 eV below the conduction-band bottom. (0/−1) lies 3.81 eV above the valence-band top and 0.60 eV below the conduction-band bottom.", "Counting from the valence-band top, the study from r²SCAN's energies, in the same gap, has (+1/−1) at 3.62 eV.", "At a charge of +1, it has 6 O at 2.08 to 2.25 Å, where Tm had 8 O at 2.16 to 2.43 Å (of which 2 O are now 3.01 to 3.15 Å away), and lies 0.5 Å off the site. At a charge of 0, with one unpaired electron and 91% of the atoms' spin on one Ti, it has 6 O at 2.08 to 2.23 Å, where Tm had 8 O at 2.16 to 2.43 Å (of which 2 O are now 2.96 to 3.10 Å away), and lies 0.4 Å off the site. At a charge of −1, it has 6 O at 2.07 to 2.19 Å, where Tm had 8 O at 2.16 to 2.43 Å (of which 2 O are now 3.06 Å away), and lies 0.4 Å off the site.", "The charge 0 is stable by only 0.04 eV, which is within this method's error, so it may not be stable at all. In such a compound of Ti, HSE06's gap may be too wide as well as too narrow, and the levels' depths err with it.", "The remaining notes are on the crystal's structure and ground state.", "The crystal lies 16 meV per atom above another structure of this formula, one from the Materials Project in space group P2_1."], "on_the_method": {"known_error": "Twenty donors' levels were 0.13 eV from measured ones on average, but the eight deeper than 0.1 eV were 0.3 off and the worst 1.2."}}, "run_times": {"this_property": ["Our DFT code, r²SCAN single point (22 atoms, 4×4×4 k-mesh): 8 s on 4 vCPUs (AMD EPYC).", "Our DFT code, HSE06 single point with band energies (22 atoms, 3×3×3 k-mesh, bands at 1 k-point): 32 s on 16 vCPUs (AMD EPYC).", "Our DFT code, r²SCAN single point with band energies (22 atoms, 4×4×4 k-mesh, bands at 4 k-points): 5 s on 4 vCPUs (AMD EPYC).", "Our DFT code, r²SCAN DFPT Γ-point phonons, permittivity and Born charges with their ground state (22 atoms, 4×4×4 k-mesh, 6×6×6 k-mesh for the field's response in a reduced basis): 6.0 min on 16 vCPUs (AMD EPYC).", "pydefect, finite-size charge corrections, 24 runs: 2 to 6 s each on 4 vCPUs, summing to 72 s.", "Its runs, timed or not, include those on the perfect crystal, and the semilocal search for the defect's structures."]}}